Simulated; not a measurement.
{"formula": "BaSn3Te4", "space_group": "Cmmm", "property": "effective masses", "method": {"name": "r²SCAN+rVV10 without spin–orbit coupling or phonons, as the bare bands' conductivity masses, averaged over each edge's carriers at 300 K", "program": "The DFT code and BoltzTraP2 26.3.1", "known_error": "In our tests against HSE06 with spin–orbit coupling, r²SCAN's mean masses were 8% off for the electrons of 12 semiconductors and 13% off for the holes of nine, which were mostly too light."}, "notes": ["A carrier's mass is the harmonic mean over directions.", "The distance to the next band is the least at one k-point, among the states within 0.1 eV of the edge.", "Spin–orbit coupling on its heavy atoms can change the masses markedly.", "Coordinates of k are in the reciprocal axes of the conventional cell.", "The remaining notes are on the crystal's structure and ground state.", "The ground state's two gaps alone don't show whether spin–orbit coupling has inverted the bands.", "With spin–orbit coupling a gap in r²SCAN+rVV10 is usually too narrow, unless the bands are inverted, so it needn't be nearer the real one than the gap without."], "caution": "The crystal's structure or ground state is in some doubt; see the notes after the results.", "structure": {"cell": {"a": 9.276, "b": 13.056, "c": 4.595}, "sites": [["Ba", "2a", 0, 0, 0], ["Sn", "2b", 0.5, 0, 0], ["Sn", "4f", 0.25, 0.25, 0.5], ["Te", "4h", 0.2671, 0, 0.5], ["Te", "4i", 0, 0.2589, 0]], "relaxed_in": "r²SCAN+rVV10", "starting_structure": "a calculated one from the Alexandria database"}, "values": {"electron_mass_mₑ": 0.16, "electron_masses_by_direction_mₑ": {"along a": 0.11, "along c": 0.14, "along b": 0.4}, "electron_density_of_states_mass_mₑ": 0.21, "effective_density_of_conduction_states_at_300_K_per_cm3": 2.5e+18, "conduction_bottom_at": "zone-boundary point k = (0, 1, 0.5)", "distance_to_the_next_conduction_band_eV": 0.02, "hole_mass_mₑ": 0.086, "hole_masses_by_direction_mₑ": {"along c": 0.058, "along b": 0.1, "along a": 0.13}, "hole_density_of_states_mass_mₑ": 0.086, "effective_density_of_valence_states_at_300_K_per_cm3": 6.3e+17, "valence_top_at": "Γ", "distance_to_the_next_valence_band_eV": 1.04}, "ground_state": {"method": "r²SCAN+rVV10", "program": "dft", "energy_above_hull_meV_per_atom": 63, "magnetic_order": "none"}, "notes_on_the_results": {"notes": ["The remaining notes are on the crystal's structure and ground state.", "In r²SCAN+rVV10, a gap as narrow as this crystal's is often half the real one, or less."]}, "run_times": {"this_property": ["r²SCAN+rVV10 single point with band energies (8 atoms, 105 k-points, bands at 45 k-points): 19 s on 4 vCPUs (AMD EPYC).", "r²SCAN+rVV10 single point with band energies, 5 runs (8 atoms, 105 k-points): from 12 s (bands at 250 k-points) to 22 s (bands at 262 k-points) on 16 vCPUs (AMD EPYC), summing to 81 s.", "BoltzTraP2, band interpolation and Boltzmann transport (8 atoms, 4 bands, 778 irreducible k-points): 40 s on 4 vCPUs (AMD EPYC).", "Together these used 26 vCPU-minutes."]}}